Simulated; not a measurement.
{"material": "P-6m2 TaN(10-10) on I4/m Ta₄N₅(100)", "family": "joints between two conductors", "design": {"substrate": "Ta4N5", "film": "TaN P-6m2", "fit": 1}, "method": "One abrupt interface between two stoichiometric slabs in vacuum, at 0 K, with the film strained to the substrate. Indices are on the axes of each space group's standard setting. Each crystal was relaxed beforehand in r²SCAN+rVV10 in VASP. The learned potential PET-MAD ranked its faces and endings, and with D3 chose the arrangement, and but for magnetic metals and some other magnets set the film's thinning and inner displacements and each slab's far face, which DFT holds as they are. r²SCAN+rVV10 in our DFT code (PAW, 480 eV, dipole correction) relaxed up to 6 Å on each side of the interface, and the same atoms of each slab alone, for up to three pairs of endings. The values are those of the pair with the highest work of separation less the cost of its two cuts, which is the potential's less what the bare slabs gain in DFT.", "check_against_measurements": {"summary": "The works were compared with published values for 30 pairs. The 6 pairs of solid elements, whose values rest on estimated surface energies, were 0.27 J/m² off (root mean square), but the 24 of a metal on a carbide, nitride or boride, mostly measured as liquid drops and then raised by 28% (the median by which the solid metals' calculated surface energies exceed their liquids' measured surface tensions), were 1.3 J/m² too high on average, and their differences hardly beat predicting none (1.15 against 1.26 J/m²). The work functions of 41 faces, nearly all of elements, were 0.31 eV off, and 0.11 eV too low on average. Works between other compounds, and the distance, are unchecked. About a fifth of the library was added after this comparison: most of its magnets, ordered alloys and semimetals, every crystal of over 24 atoms, and those with Pr, Nd or a noble gas.", "properties": {"work of separation": {"bar": "missed, with an error in a change of 1.18 J/m², against a bar of 0.45 and 1.44 for predicting no change", "least_change_taken_as_resolved": "1.45 J/m²"}, "contact potential": {"bar": "missed, with an error in a change of 0.41 eV, against a bar of 0.30 and 0.82 for predicting no change", "least_change_taken_as_resolved": "0.45 eV"}}}, "warnings": ["Nothing tests how far the two crystals would react in time, or whether this interface could be grown. Other faces, endings or oxygen contents can give very different values."], "substrate": {"formula": "Ta4N5", "space_group": "I4/m", "lattice_lengths_A": [6.849, 6.849, 4.263], "face": "(100)", "cells_in_the_ending": 1, "outer_planes_before_relaxing": "TaN, TaN at 0.8 Å, TaN at 1.4 Å, TaN at 2.1 Å", "on_the_relaxed_bare_face": "each element's outermost atom lies at a depth of 0.0 Å for N and 0.3 Å for Ta", "bare_work_function_eV": 3.55}, "film": {"formula": "TaN", "space_group": "P-6m2", "lattice_lengths_A": [2.931, 2.931, 2.881], "face": "(10-10)", "cells_in_the_ending": 1, "outer_planes_before_relaxing": "N, Ta at 0.8 Å, N at 2.5 Å", "on_the_relaxed_bare_face": "each element's outermost atom lies at a depth of 0.0 Å for N and 0.6 Å for Ta", "note": "The lattice lengths are the unstrained crystal's, and the bare levels the strained film's.", "bare_work_function_eV": 5.36}, "fit": "10 cells of TaN(10-10) on 3 of Ta₄N₅(100), with [2-423] along [010], in 87.6 Å² and 208 atoms; the film is strained by +5.0% and −1.2% in the plane and −0.7% along its normal", "values": {"work_of_separation_J_per_m2": 1.93, "shortest_distance_across_A": 2.06, "contact_potential_eV": 1.81}, "standard_errors": {}, "definitions": {"work_of_separation_J_per_m2": "The energy to part the interface into two relaxed slabs, with the film still strained.", "shortest_distance_across_A": "The shortest distance between an atom of the substrate and one of the film.", "contact_potential_eV": "The film's work function less the substrate's, on the bare faces that join."}, "search": ["the learned potential PET-MAD, with D3's dispersion, relaxed 32 placings of 2 pairs of endings, and has a work of separation of 1.75 J/m² for this one", "Ta₄N₅ ends, before relaxing and in one cell of its face, in TaN, TaN at 0.8 Å, TaN at 1.4 Å, TaN at 2.1 Å", "TaN ends, before relaxing and in one cell of its face, in N, Ta at 0.8 Å, N at 2.5 Å"], "other_endings": ["in the same DFT with Ta₄N₅ ending in N, TaN at 0.7 Å, TaN at 1.4 Å, TaN at 2.0 Å, which ranks 0.71 J/m² behind: contact potential +1.05 eV and work of separation 1.22 J/m², with a bare work function of 4.31 eV for Ta₄N₅ and Ta–N nearest across (its joined cell's furthest atom, of Ta, moved 0.69 Å)"], "bonding": "shortest distance across 2.06 Å (N–Ta, the film's atom first); contacts within 1.17 times their covalent radii and 0.7 Å of both atoms' shortest: N–Ta 6.9 per nm² at 2.06–2.39 Å, Ta–N 1.1 per nm² at 2.50 Å, Ta–Ta 1.1 per nm² at 2.77 Å", "structure": {"cell_A": [[0.0, 6.849, 0.0], [-12.788, 0.0, 0.0], [0.0, 0.0, 40.32]], "symbols": "N N Ta N Ta Ta N Ta N N N Ta N Ta Ta N Ta N N N Ta N Ta Ta N Ta N N N Ta N Ta Ta N Ta N N N Ta N Ta Ta N Ta N N N Ta N Ta Ta N Ta N N N Ta N Ta Ta N Ta N N N Ta N Ta Ta N Ta N N N Ta N Ta Ta N Ta N N N Ta N Ta Ta N Ta N N N Ta N Ta Ta N Ta N N N Ta N Ta Ta N Ta N Ta N Ta N Ta N Ta N Ta N Ta N Ta N Ta N Ta N Ta N Ta N Ta N Ta N Ta N Ta N Ta N Ta N Ta N Ta N Ta N Ta N Ta N Ta N Ta N Ta N Ta N Ta N Ta N Ta N Ta N Ta N Ta N Ta N Ta N Ta N Ta N Ta N Ta N Ta N Ta N Ta N Ta N Ta N Ta N Ta N Ta N Ta N Ta N Ta N Ta N", "substrate_atoms": 108, "positions_from_the_learned_potential_A": [[-8.52, 0.27, 7.33], [-6.39, 2.21, 7.98], [-8.52, 2.06, 8.11], [-8.52, 4.15, 8.37], [-6.39, 4.1, 8.87], [-8.52, 6.14, 8.89], [-6.39, 6.19, 9.36], [-6.39, 1.43, 10.02], [-8.52, 1.3, 9.97], [-6.39, 3.45, 10.68], [-8.52, 5.56, 11.33], [-6.39, 5.44, 11.45], [-6.39, 0.61, 12.12], [-8.53, 0.71, 12.14], [-6.39, 2.7, 12.63], [-8.53, 2.8, 12.8], [-8.53, 4.91, 13.4], [-6.39, 4.74, 13.49], [-8.53, 0.0, 14.12], [-6.39, 2.11, 14.74], [-8.53, 1.94, 14.84], [-8.52, 4.06, 15.44], [-6.4, 4.18, 15.59], [-8.55, 6.12, 16.13], [-6.39, 6.24, 16.08], [-6.43, 1.38, 16.79], [-8.55, 1.37, 16.92], [-6.42, 3.44, 17.51], [-8.57, 5.49, 18.32], [-6.43, 5.51, 18.22], [-6.38, 0.65, 18.99], [-8.51, 0.82, 18.9], [-6.42, 2.78, 19.33], [-8.44, 2.73, 19.7], [-8.61, 4.73, 20.45], [-6.35, 4.74, 20.09], [-4.26, 0.27, 7.33], [-2.13, 2.21, 7.98], [-4.26, 2.06, 8.11], [-4.26, 4.15, 8.37], [-2.13, 4.1, 8.87], [-4.26, 6.14, 8.89], [-2.13, 6.19, 9.36], [-2.13, 1.43, 10.02], [-4.26, 1.3, 9.97], [-2.13, 3.45, 10.68], [-4.26, 5.56, 11.33], [-2.13, 5.44, 11.45], [-2.13, 0.61, 12.12], [-4.26, 0.71, 12.14], [-2.13, 2.7, 12.63], [-4.26, 2.8, 12.8], [-4.26, 4.91, 13.4], [-2.13, 4.74, 13.49], [-4.26, 0.0, 14.12], [-2.13, 2.11, 14.74], [-4.26, 1.94, 14.84], [-4.27, 4.06, 15.44], [-2.12, 4.16, 15.61], [-4.25, 6.11, 16.11], [-2.13, 6.22, 16.04], [-2.1, 1.35, 16.8], [-4.27, 1.39, 16.85], [-2.12, 3.39, 17.54], [-4.27, 5.48, 18.37], [-2.15, 5.47, 18.17], [-2.14, 0.57, 18.97], [-4.27, 0.78, 18.74], [-2.21, 2.65, 19.37], [-4.29, 2.6, 19.64], [-4.24, 4.49, 20.33], [-2.16, 4.64, 20.03], [-12.78, 0.27, 7.33], [-10.65, 2.21, 7.98], [-12.79, 2.06, 8.11], [-12.78, 4.15, 8.37], [-10.65, 4.1, 8.87], [-12.78, 6.14, 8.89], [-10.65, 6.19, 9.36], [-10.65, 1.43, 10.02], [-12.79, 1.3, 9.97], [-10.66, 3.45, 10.68], [-12.79, 5.56, 11.33], [-10.66, 5.44, 11.45], [-10.66, 0.61, 12.12], [-12.79, 0.71, 12.14], [-10.66, 2.7, 12.63], [0.0, 2.8, 12.8], [0.0, 4.91, 13.4], [-10.66, 4.74, 13.49], [0.0, 0.0, 14.12], [-10.66, 2.11, 14.74], [0.0, 1.94, 14.84], [-0.0, 4.07, 15.44], [-10.65, 4.19, 15.51], [-12.78, 6.13, 16.12], [-10.67, 6.24, 16.2], [-10.64, 1.57, 16.88], [-12.76, 1.41, 16.93], [-10.66, 3.45, 17.46], [-12.77, 5.55, 18.49], [-10.64, 5.25, 18.21], [-10.65, 0.8, 19.03], [-12.74, 0.82, 18.83], [-10.36, 2.45, 20.47], [-0.11, 2.49, 19.97], [-0.08, 4.4, 20.34], [-10.75, 4.41, 20.01], [-5.63, 5.07, 32.99], [-7.54, 4.38, 32.2], [-6.27, 3.7, 30.52], [-8.19, 3.01, 29.67], [-5.63, 5.07, 28.0], [-7.55, 4.38, 27.16], [-6.27, 3.7, 25.47], [-8.17, 2.99, 24.68], [-6.92, 2.32, 22.92], [-7.64, 4.39, 22.3], [-8.18, 6.44, 32.99], [-10.1, 5.75, 32.2], [-8.82, 5.07, 30.52], [-10.74, 4.38, 29.67], [-8.19, 6.44, 28.0], [-10.1, 5.75, 27.16], [-8.82, 5.08, 25.5], [-10.75, 4.38, 24.7], [-9.48, 3.67, 23.03], [-10.0, 5.69, 22.24], [-6.9, 2.33, 32.99], [-8.82, 1.64, 32.2], [-7.54, 0.96, 30.52], [-9.47, 0.27, 29.67], [-6.91, 2.33, 28.0], [-8.82, 1.64, 27.16], [-7.54, 0.97, 25.47], [-9.47, 0.27, 24.67], [-8.17, 6.47, 22.9], [-8.94, 1.66, 22.21], [-12.02, 5.07, 32.99], [-1.15, 4.38, 32.2], [-12.66, 3.7, 30.52], [-1.79, 3.01, 29.67], [-12.02, 5.07, 28.0], [-1.15, 4.38, 27.16], [-12.67, 3.68, 25.48], [-1.77, 2.98, 24.64], [-0.53, 2.27, 22.89], [-1.04, 4.36, 22.27], [-10.74, 0.96, 32.99], [-12.66, 0.28, 32.2], [-11.38, 6.44, 30.52], [-0.51, 5.75, 29.67], [-10.74, 0.96, 28.0], [-12.66, 0.27, 27.16], [-11.38, 6.43, 25.49], [-0.53, 5.76, 24.66], [-11.98, 5.09, 23.0], [-12.68, 0.19, 22.21], [-9.46, 3.7, 32.99], [-11.38, 3.01, 32.2], [-10.1, 2.33, 30.52], [-12.02, 1.64, 29.67], [-9.47, 3.7, 28.0], [-11.38, 3.01, 27.16], [-10.11, 2.31, 25.5], [-12.04, 1.63, 24.65], [-10.77, 0.89, 22.94], [-11.36, 2.96, 22.26], [-1.79, 6.44, 32.99], [-3.71, 5.75, 32.2], [-2.43, 5.07, 30.52], [-4.35, 4.38, 29.67], [-1.79, 6.44, 28.0], [-3.71, 5.75, 27.16], [-2.43, 5.06, 25.46], [-4.35, 4.39, 24.65], [-3.07, 3.67, 22.95], [-3.76, 5.67, 22.13], [-0.51, 2.33, 32.99], [-2.43, 1.64, 32.2], [-1.15, 0.96, 30.52], [-3.07, 0.27, 29.67], [-0.51, 2.33, 28.0], [-2.43, 1.64, 27.16], [-1.16, 0.95, 25.46], [-3.08, 0.26, 24.6], [-1.78, 6.43, 22.89], [-2.44, 1.67, 22.16], [-4.35, 0.96, 32.99], [-6.26, 0.28, 32.2], [-4.99, 6.44, 30.52], [-6.91, 5.75, 29.67], [-4.35, 0.96, 28.0], [-6.27, 0.27, 27.16], [-4.99, 6.44, 25.46], [-6.91, 5.77, 24.66], [-5.66, 5.1, 22.94], [-6.25, 0.34, 22.27], [-3.07, 3.7, 32.99], [-4.99, 3.01, 32.2], [-3.71, 2.33, 30.52], [-5.63, 1.64, 29.67], [-3.07, 3.7, 28.0], [-4.99, 3.01, 27.16], [-3.71, 2.33, 25.46], [-5.62, 1.66, 24.63], [-4.37, 0.97, 22.88], [-5.0, 3.15, 22.2]], "relaxed_positions_A": [[-8.52, 0.27, 7.33], [-6.39, 2.21, 7.98], [-8.52, 2.06, 8.11], [-8.52, 4.15, 8.37], [-6.39, 4.1, 8.87], [-8.52, 6.14, 8.89], [-6.39, 6.19, 9.36], [-6.39, 1.43, 10.02], [-8.52, 1.3, 9.97], [-6.39, 3.45, 10.68], [-8.52, 5.56, 11.33], [-6.39, 5.44, 11.45], [-6.39, 0.61, 12.12], [-8.53, 0.71, 12.14], [-6.39, 2.7, 12.63], [-8.53, 2.8, 12.8], [-8.53, 4.91, 13.4], [-6.39, 4.74, 13.49], [-8.53, 0.0, 14.12], [-6.39, 2.11, 14.74], [-8.53, 1.94, 14.84], [-8.52, 4.06, 15.46], [-6.41, 4.16, 15.62], [-8.57, 6.12, 16.09], [-6.4, 6.23, 16.2], [-6.39, 1.43, 16.85], [-8.53, 1.32, 16.93], [-6.39, 3.43, 17.55], [-8.57, 5.55, 18.27], [-6.43, 5.41, 18.27], [-6.38, 0.66, 18.93], [-8.51, 0.84, 18.93], [-6.32, 2.79, 19.46], [-8.46, 2.63, 19.82], [-8.41, 4.59, 20.17], [-6.31, 4.84, 20.35], [-4.26, 0.27, 7.33], [-2.13, 2.21, 7.98], [-4.26, 2.06, 8.11], [-4.26, 4.15, 8.37], [-2.13, 4.1, 8.87], [-4.26, 6.14, 8.89], [-2.13, 6.19, 9.36], [-2.13, 1.43, 10.02], [-4.26, 1.3, 9.97], [-2.13, 3.45, 10.68], [-4.26, 5.56, 11.33], [-2.13, 5.44, 11.45], [-2.13, 0.61, 12.12], [-4.26, 0.71, 12.14], [-2.13, 2.7, 12.63], [-4.26, 2.8, 12.8], [-4.26, 4.91, 13.4], [-2.13, 4.74, 13.49], [-4.26, 0.0, 14.12], [-2.13, 2.11, 14.74], [-4.26, 1.94, 14.84], [-4.27, 4.04, 15.46], [-2.13, 4.16, 15.6], [-4.21, 6.1, 16.09], [-2.12, 6.26, 16.05], [-2.14, 1.4, 16.81], [-4.27, 1.29, 16.87], [-2.1, 3.41, 17.53], [-4.27, 5.55, 18.16], [-2.1, 5.41, 18.15], [-2.13, 0.61, 18.92], [-4.24, 0.82, 18.92], [-2.2, 2.73, 19.4], [-4.26, 2.79, 19.55], [-4.25, 4.97, 20.22], [-2.19, 4.77, 20.09], [-12.78, 0.27, 7.33], [-10.65, 2.21, 7.98], [-12.79, 2.06, 8.11], [-12.78, 4.15, 8.37], [-10.65, 4.1, 8.87], [-12.78, 6.14, 8.89], [-10.65, 6.19, 9.36], [-10.65, 1.43, 10.02], [-12.79, 1.3, 9.97], [-10.66, 3.45, 10.68], [-12.79, 5.56, 11.33], [-10.66, 5.44, 11.45], [-10.66, 0.61, 12.12], [-12.79, 0.71, 12.14], [-10.66, 2.7, 12.63], [0.0, 2.8, 12.8], [0.0, 4.91, 13.4], [-10.66, 4.74, 13.49], [0.0, 0.0, 14.12], [-10.66, 2.11, 14.74], [0.0, 1.94, 14.84], [0.01, 4.05, 15.44], [-10.63, 4.13, 15.63], [-12.79, 6.1, 16.1], [-10.68, 6.24, 16.28], [-10.63, 1.56, 16.86], [-12.77, 1.31, 16.92], [-10.65, 3.38, 17.6], [-12.73, 5.52, 18.54], [-10.64, 5.19, 18.26], [-10.65, 0.8, 19.0], [-12.78, 0.82, 18.88], [-10.58, 2.41, 20.44], [-0.05, 2.54, 19.8], [-0.15, 4.39, 20.45], [-10.65, 4.38, 20.15], [-6.13, 5.17, 32.96], [-8.05, 4.48, 32.17], [-6.77, 3.79, 30.5], [-8.69, 3.11, 29.64], [-6.14, 5.16, 27.98], [-8.05, 4.48, 27.14], [-6.77, 3.8, 25.43], [-8.69, 3.11, 24.62], [-7.42, 2.4, 22.91], [-8.15, 4.53, 22.26], [-8.69, 6.54, 32.96], [-10.61, 5.85, 32.17], [-9.33, 5.16, 30.5], [-11.25, 4.48, 29.64], [-8.7, 6.53, 27.98], [-10.61, 5.85, 27.14], [-9.32, 5.18, 25.47], [-11.23, 4.46, 24.68], [-10.0, 3.85, 22.99], [-10.66, 5.93, 22.4], [-7.41, 2.43, 32.96], [-9.33, 1.74, 32.17], [-8.05, 1.06, 30.5], [-9.97, 0.37, 29.64], [-7.42, 2.42, 27.98], [-9.33, 1.74, 27.14], [-8.05, 1.06, 25.45], [-9.96, 0.4, 24.65], [-8.72, 6.57, 22.88], [-9.46, 1.83, 22.2], [-12.53, 5.17, 32.96], [-1.66, 4.48, 32.17], [-13.17, 3.79, 30.5], [-2.3, 3.11, 29.64], [-12.53, 5.16, 27.98], [-1.66, 4.48, 27.14], [-13.17, 3.78, 25.49], [-2.29, 3.09, 24.63], [-1.01, 2.41, 22.94], [-1.49, 4.39, 22.33], [-11.25, 1.06, 32.96], [-13.17, 0.37, 32.17], [-11.89, 6.53, 30.5], [-1.02, 5.85, 29.64], [-11.25, 1.06, 27.98], [-13.17, 0.37, 27.14], [-11.88, 6.55, 25.5], [-1.05, 5.87, 24.66], [-12.49, 5.22, 23.05], [-13.17, 0.31, 22.26], [-9.97, 3.8, 32.96], [-11.89, 3.11, 32.17], [-10.61, 2.43, 30.5], [-12.53, 1.74, 29.64], [-9.97, 3.79, 27.98], [-11.89, 3.11, 27.14], [-10.61, 2.43, 25.47], [-12.54, 1.75, 24.64], [-11.29, 1.02, 22.95], [-11.87, 3.14, 22.18], [-2.3, 6.54, 32.96], [-4.22, 5.85, 32.17], [-2.94, 5.16, 30.5], [-4.86, 4.48, 29.64], [-2.3, 6.53, 27.98], [-4.22, 5.85, 27.14], [-2.95, 5.16, 25.44], [-4.87, 4.48, 24.57], [-3.57, 3.7, 22.93], [-4.17, 5.75, 22.13], [-1.02, 2.43, 32.96], [-2.94, 1.74, 32.17], [-1.66, 1.06, 30.5], [-3.58, 0.37, 29.64], [-1.02, 2.42, 27.98], [-2.94, 1.74, 27.14], [-1.67, 1.04, 25.46], [-3.58, 0.35, 24.57], [-2.26, 6.52, 22.9], [-2.9, 1.74, 22.21], [-4.86, 1.06, 32.96], [-6.77, 0.37, 32.17], [-5.5, 6.53, 30.5], [-7.42, 5.85, 29.64], [-4.86, 1.06, 27.98], [-6.78, 0.37, 27.14], [-5.5, 6.53, 25.43], [-7.41, 5.85, 24.58], [-6.16, 5.16, 22.82], [-6.79, 0.42, 22.26], [-3.58, 3.8, 32.96], [-5.49, 3.11, 32.17], [-4.22, 2.43, 30.5], [-6.14, 1.74, 29.64], [-3.58, 3.79, 27.98], [-5.5, 3.11, 27.14], [-4.22, 2.42, 25.44], [-6.14, 1.74, 24.6], [-4.87, 1.05, 22.86], [-5.51, 3.04, 22.24]], "largest_force_eV_per_A": 0.033}, "run_times": ["structure search with the learned potential PET-MAD and D3 (208 atoms): 443 s on 16 vCPUs (AMD EPYC).", "r²SCAN+rVV10 relaxation of a slab in our DFT code, 6 runs (100 to 208 atoms): 100 to 2,073 s each on 16 vCPUs (AMD EPYC, Intel Xeon).", "r²SCAN+rVV10 single point of a slab in our DFT code, 2 runs (208 atoms): 329 to 340 s each on 60 vCPUs (AMD EPYC).", "r²SCAN+rVV10 single point of a slab in our DFT code, 3 runs (100 to 108 atoms): 71 to 319 s each on 16 vCPUs (AMD EPYC, Intel Xeon)."]}